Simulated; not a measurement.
{"formula": "Ru5CuGa6", "space_group": "Immm", "property": "optical response and colour of a metal", "method": {"name": "r²SCAN", "program": "dft", "known_error": "In our tests on 21 metals, its reflectance near 633 nm missed the measured one by 4 percentage points in the median, but by 19 to 28 in copper, TiN and AuAl₂, and in an earlier test by 38 in VN."}, "notes": ["The spectrum is that of independent particles, without local fields or spin–orbit coupling. The free electrons' damping isn't calculated, but taken as 0.1 eV. The transitions between bands are smeared by 0.1 eV, and their lifetimes, which would smooth peaks and dips, are left out.", "A reflectance is a flat surface's at normal incidence, and the colour is that of its mirror reflection in daylight. They and ε are means over polarisations. The film is free-standing and has that mean ε, and the sunlight is AM1.5G. The sphere is far smaller than the wavelength, and a value for a range is a mean over photon energy.", "The lowest plasmon is taken as the first energy at which ε₁ rises through zero with an ε₂ under 2, or under 5 if that zero is sharp. The strongest peak of energy loss can lie far higher. Over 8 eV ε₁ often grazes zero, so the plasmon can be many eV wide, and another zero could have counted. Its energy hasn't been tested against measurement."], "structure": {"cell": {"a": 4.205, "b": 6.071, "c": 12.63}, "sites": [["Ru", "2a", 0, 0, 0], ["Ru", "4i", 0, 0, 0.3473], ["Ru", "4j", 0.5, 0, 0.1702], ["Cu", "2d", 0.5, 0, 0.5], ["Ga", "4h", 0, 0.266, 0.5], ["Ga", "8l", 0, 0.2434, 0.17]], "relaxed_in": "r²SCAN", "starting_structure": "a calculated one from the Alexandria database"}, "values": {"unscreened_plasma_energy_of_free_electrons_eV": 4.05, "least_unscreened_plasma_energy_over_polarisations_eV": 3.16, "polarisation_of_plasmon_and_onset": "along a", "lowest_plasmon_eV": 19.73, "interband_onset_eV": null, "reflectance_percent": {"450 nm": 44, "550 nm": 48, "633 nm": 50, "650 nm": 50}, "permittivity_at_633_nm": {"ε1": 2.2, "ε2": 18}, "interband_ε2": {"0.5 eV": 76, "0.75 eV": 36, "1 eV": 20, "1.25 eV": 16, "1.5 eV": 18, "2 eV": 17, "3 eV": 12, "5 eV": 6.8}, "colour_CIELAB": {"L*": 75, "a*": 1, "b*": 4, "C*": 5}, "sunlight_absorbed_by_an_opaque_piece_percent": 46, "daylight_through_a_10_nm_film_percent": 28, "width_of_hyperbolic_range_eV": 0.0, "absorption_of_a_small_sphere_in_water_um2_per_um3": {"400 to 700 nm": 16, "700 to 1350 nm": 7.2}, "mean_interband_ε2_from_800_to_2500_nm": 29}, "ground_state": {"method": "r²SCAN", "program": "dft", "energy_above_hull_meV_per_atom": 0, "magnetic_order": "none"}, "notes_on_the_results": {"notes": ["The free electrons' plasma energy is 4.05 eV (4.9 along a, 3.9 along b and 3.2 along c). The plasmon is given for light polarised along a, where the crystal conducts best. That polarisation's ε₁ first rises through zero at 1.39 eV, but with an ε₂ of 15 that is too damped to count as a plasmon. The lowest zero that is sharp, or has little loss, is the plasmon at 19.73 eV.", "Up to 8 eV, the mean ε₂ of the transitions between bands has a local peak of 12 at 7.3 eV. For light polarised along a, the ε₂ of the transitions between bands is already over 1 at 0.3 eV, the lowest energy that is looked at, so no onset is given. A clear window, in which it stays under 1 just above the plasmon, is looked for only where the plasmon lies under 5 eV.", "Between 0.5 and 5 eV, a small sphere of it in water absorbs with its most prominent peak at 4.92 eV, where its cross-section for each volume is 45 μm² per μm³ and ε is 1.7 + 7.4i for the polarisation that absorbs most. The sphere's plasmon needs ε₁ near −3.5 and a small ε₂.", "From 3.47 eV to 3.91 eV, ε₁ is negative for one polarisation and positive for another, and that is the widest of several such stretches. But to count as hyperbolic it has to be larger in size than ε₂ in both, and no such range is 0.05 eV wide. Within that stretch it comes nearest at 3.64 eV, where ε is −1.5 + 11i along a, 2.0 + 9.2i along b and 1.7 + 10i along c."]}, "run_times": {"this_property": ["r²SCAN single point with independent-particle optics (12 atoms, 360 k-points, 180-point k-mesh for the optics, 166 bands, k·p interpolation between the k-points): 2.5 min on 4 vCPUs (AMD EPYC)."]}}